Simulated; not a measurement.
{"material": "amorphous Si₄₇Te₅₃", "family": "selector and phase-change alloys", "design": {"base": "Te", "second": "Si", "second_percent": 47, "third": null, "third_percent": 0, "fourth": null, "fourth_percent": 0}, "nominal_atomic_percent": {"Si": 47.0, "Te": 53.0}, "method": "A learned potential (a NEP) cooled 6 melts of about 100 atoms (starting temperature 1200 K) at 0.7 K/ps, under 0.3 GPa, and another, PET-MAD, annealed them. r²SCAN+rVV10 then relaxed each glass's atoms and volume at 0 K. The melts were cooled under a load, which was chosen to bring six trial glasses near their measured densities. So fast a quench leaves more disorder than a real glass has, and the composition may really crystallise or unmix. VASP then calculated the cells in r²SCAN+rVV10 at one k-point, without spin. A cell counts as relaxed if no force is over 0.15 eV/Å. A learned potential proposes how the ions follow a strain or a field, and directions in which it slides are pinned. That can leave one cell's modulus a fifth too high. The moduli are Voigt's averages, an upper bound. Neighbours are counted within 0.4 Å of the sum of their covalent radii but not across four-membered rings, and their means are over the atoms. The mean bond length averages each kind of bond's median. The formation energy is from the elements' crystals and molecules, whose runs had their own cutoff and k-meshes, with no correction. The electrons' responses are plain r²SCAN's. The spectrum is of independent electrons on a finer mesh, with the empty bands raised by HSE06's shift. Tauc's line is fitted where α is 100,000 to 400,000 per cm. The index is at 1550 nm, from that spectrum alone. The index leaves out the defects' absorption, below the Tauc gap or under 0.25 eV in r²SCAN. A nearly gapless cell's index can be a fifth from the others'.", "check_against_measurements": {"summary": "Against measurements on chalcogenide films and glasses, this method's mean error, and its root-mean-square error in a change, were: density 3% low and 4% (32 cases, and 1 with no value); Young's modulus 14% low and 20% (32 cases); index 7% high and 11% (18 cases); dielectric constant κ 4% high and 24% (8 cases, and 2 with no value); Tauc gap 22% low and 29% (27 cases). Over amorphous materials of all sorts, they were 1% high and 2% for 50 bond lengths, and 1% high and 13% for 53 coordination numbers. Between like materials the Tauc gap did no better than predicting no change. There were too few cases to judge dielectric constant κ. No formation energy or thermal conductivity was compared.", "properties": {"density": {"bar": "met", "least_change_taken_as_resolved": "10%"}, "Young's modulus": {"bar": "missed, with an error in a change of 20%, against a bar of 13% and 44% for predicting no change", "least_change_taken_as_resolved": "22%"}, "refractive index": {"bar": "missed, with an error in a change of 11%, against a bar of 3.5% and 22% for predicting no change", "least_change_taken_as_resolved": "13%"}, "mean bond length": {"bar": "missed, with an error in a change of 2.7% among films, against a bar of 2% and 22% for predicting no change", "least_change_taken_as_resolved": "4%"}, "mean coordination number": {"bar": "missed, with an error in a change of 13% (15% among films), against a bar of 10% and 69% for predicting no change", "least_change_taken_as_resolved": "17%"}}, "failed": {"Tauc gap, between like materials": "an error in a change of 29%, against a bar of 9% and 24% for predicting no change"}}, "remarks": ["Tauc's line is fitted to the cells' mean r²SCAN spectrum of independent electrons, raised by that much, where α is 100,000 to 400,000 cm⁻¹."], "density_g_per_cm3": {"mean": 4.151, "standard_error": 0.03, "cells": 6}, "youngs_modulus_gpa": {"mean": 27.619, "standard_error": 1.206, "cells": 6}, "refractive_index": {"mean": 3.093, "standard_error": 0.058, "cells": 4}, "static_dielectric_constant": {"mean": 11.216, "standard_error": 0.303, "cells": 4}, "tauc_gap_ev": {"mean": 1.186, "standard_error": 0.049, "cells": 4}, "mean_coordination": {"mean": 2.943, "standard_error": 0.003, "cells": 6}, "mean_bond_length_angstrom": {"mean": 2.49, "standard_error": 0.001, "cells": 6}, "formation_energy_ev_per_atom": {"mean": 0.047, "standard_error": 0.003, "cells": 6}, "reuss_lower_bound_on_youngs_modulus_gpa": 25.582, "neighbours": {"Si": {"Si": {"number": 1.816, "median_distance_angstrom": 2.358}, "Te": {"number": 2.17, "median_distance_angstrom": 2.538}}, "Te": {"Si": {"number": 1.925, "median_distance_angstrom": 2.538}, "Te": {"number": 0.094, "median_distance_angstrom": 2.804}}}, "spectrum": {"note": "Near and below the gap it includes the defect states that so fast a quench leaves.", "photon_energy_ev": [0.2, 0.7, 1.2, 1.7, 2.2, 2.7, 3.2, 3.7, 4.2], "epsilon_2": [0.0, 0.0, 1.083, 2.297, 5.039, 7.011, 8.686, 9.9, 11.141]}, "notes_on_the_results": {"remarks": ["HSE06's highest filled and lowest empty levels at Γ, which may be a defect's, lie 1.00, 0.94, 1.15, 0.97 eV apart in the cells. It puts the six levels on each side of the gap 0.40 eV further apart, on average, than r²SCAN does.", "The cells' own indices are 3.075, 2.969, 3.248, 3.074, and those cells' mean density is 4.131 g/cm³."]}, "run_times": ["melt and quench on a learned NEP in LAMMPS, and an anneal on PET-MAD-S 1.6, 6 runs (100 atoms): 819 to 846 s each on 4 vCPUs (AMD EPYC).", "r²SCAN+rVV10 relaxation in VASP, 6 runs (100 atoms): 345 to 950 s each on 16 vCPUs (AMD EPYC, Intel Xeon).", "r²SCAN response to a field in VASP, 4 runs (100 atoms): 1,319 to 2,575 s each on 16 vCPUs (AMD EPYC).", "r²SCAN+rVV10 force constants in VASP, 4 runs (100 atoms): 460 to 742 s each on 16 vCPUs (AMD EPYC).", "r²SCAN+rVV10 elastic constants in VASP, 6 runs (100 atoms): 591 to 1,138 s each on 16 vCPUs (AMD EPYC).", "HSE06 levels in VASP, 4 runs (100 atoms): 125 to 269 s each on 16 vCPUs (AMD EPYC, Intel Xeon).", "r²SCAN optical spectrum in VASP, 4 runs (100 atoms): 526 to 951 s each on 16 vCPUs (AMD EPYC, Intel Xeon)."]}